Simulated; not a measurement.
{"formula": "InSe3", "space_group": "P1", "property": "band gap under pressure", "method": {"name": "r²SCAN+rVV10, from cells of slightly less and more volume with the shape and atoms relaxed, at 0 K", "program": "dft", "known_error": "In our tests of r²SCAN on nine mostly stiff crystals without moments, the gap's dE/d ln V was on average 1.0 eV from the measured one and its dE/dP 7 meV per GPa, though a soft crystal's error per GPa can be many times that."}, "notes": ["Its molecules, chains or layers are only weakly bound to one another, so the modulus, and any slope per GPa, is rough."], "caution": "Some of these results are doubtful; see the notes after them.", "structure": {"cell": {"a": 4.08, "b": 6.962, "c": 8.953, "alpha": 69.69, "beta": 78.94, "gamma": 77.81}, "sites": [["In", "1a", 0, 0, 0], ["In", "1a", 0.4384, 0.7102, 0.3878], ["Se", "1a", 0.03, 0.6368, 0.2178], ["Se", "1a", 0.0359, 0.0206, 0.7051], ["Se", "1a", 0.2864, 0.4695, 0.6763], ["Se", "1a", 0.3289, 0.1021, 0.3473], ["Se", "1a", 0.3964, 0.2156, 0.0603], ["Se", "1a", 0.8138, 0.7211, 0.724]], "relaxed_in": "r²SCAN+rVV10", "starting_structure": "a calculated one from the Alexandria database"}, "values": {"gap_slope_with_pressure_meV_per_GPa": -44.4, "gap_slope_with_log_volume_eV": 0.88, "least_direct_gap_slope_with_log_volume_eV": 0.57, "hydrostatic_bulk_modulus_GPa": 19.8}, "ground_state": {"method": "r²SCAN+rVV10", "program": "dft", "energy_above_hull_meV_per_atom": 63, "band_gap_eV": 0.9, "magnetic_order": "none"}, "notes_on_the_results": {"notes": ["With 2% less and more volume (steps of 0.02 in ln V), and the shape and atoms relaxed, the pressure changes by +0.43 and −0.37 GPa, which is a bulk modulus of 19.8 GPa. Each 1% of volume changes a by 0.28%, b by 0.42% and c by 0.35%, and the angles too.", "The r²SCAN+rVV10 gap changes by −18 meV when squeezed and by +17 meV when stretched, so dE/d ln V is 0.88 eV and dE/dP is −44.4 meV per GPa.", "The least direct gap changes by −10 meV when squeezed and by +13 meV when stretched, so its dE/d ln V is 0.57 eV and its dE/dP is −28.9 meV per GPa.", "A slope of under 1 eV in the volume is within the method's error, so even its sign is unsure.", "The remaining notes are on the crystal's structure and ground state.", "At its size, the gap in r²SCAN+rVV10 is typically 20 to 40% too narrow, by our tests, and can be under half the real one."]}, "run_times": {"this_property": ["r²SCAN+rVV10 relaxation in a fixed cell, 11 runs (8 atoms, 160 k-points): from 14 s (1 step) to 54 s (5 steps) on 16 vCPUs, summing to 6.5 min.", "r²SCAN+rVV10 single point with band energies, 3 runs (8 atoms): from 8 s (48 k-points, bands at 84 k-points) to 9 s (48 k-points, bands at 92 k-points) on 16 vCPUs (AMD EPYC), summing to 26 s.", "Together these used 1.8 vCPU-hours."]}}